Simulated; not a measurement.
{"formula": "YVO3", "space_group": "Imma", "property": "electronic permittivity and Born charges", "method": {"name": "HSE06 perturbation theory, with the ions held, on the structure from r²SCAN+U (U = 1 eV on V), in its magnetic order and averaged over that order's domains", "program": "dft", "known_error": "In our tests of HSE06 on 15 magnetic insulators, beside four in which it gave no value or didn't finish, the electronic permittivity was typically 6% from the measured one, and no crystal's mean error was much over 10%, except in two compounds of Eu, whose values were 20 and 51% too high."}, "notes": ["The indices and the reflectance, at normal incidence, hold well below the gap and above the vibrations, and the polarisability is by Clausius and Mossotti's relation. A single permittivity is a mean over directions, and the single index and the reflectance follow from the mean electronic permittivity. The principal indices are listed lowest first, and the birefringence is their spread.", "Tensors have x along a and y in the plane of a and b, and a Born tensor is that of the atom at its site's listed position, with a row for each direction of the field. An element's sites are numbered in the structure's order.", "The remaining notes are on the crystal's structure and ground state.", "In our tests on oxides, the gap in r²SCAN with a U missed measured ones by 0.5 eV on average, and was about as often too wide as too narrow.", "r²SCAN+U can choose the wrong magnetic order, or give one to a crystal that really has none.", "With a U, an order of the d orbitals can distort a crystal far more than it really does."], "caution": "Some of these results are doubtful; see the notes after them.", "structure": {"cell": {"a": 5.343, "b": 7.89, "c": 5.389}, "sites": [["Y", "4e", 0, 0.25, 0.4794], ["V", "4a", 0, 0, 0], ["O", "4e", 0, 0.25, 0.8857], ["O", "8g", 0.25, 0.0664, 0.25]], "relaxed_in": "r²SCAN+U (U = 1 eV on V)", "starting_structure": "a calculated one from the Open Quantum Materials Database"}, "values": {"electronic_permittivity": 4.77, "refractive_index": 2.18, "principal_refractive_indices": [2.104, 2.201, 2.247], "birefringence": 0.143, "reflectance_below_the_gap": 0.138, "electronic_polarisability_Å3_per_formula_unit": 7.55, "electronic_permittivity_tensor": [[4.85, 0, 0], [0, 4.43, 0], [0, 0, 5.05]], "born_charges_e": [{"site": "Y", "mean": 3.87, "tensor": [[3.92, 0, 0], [0, 3.46, 0], [0, 0, 4.24]]}, {"site": "V", "mean": 3.6, "tensor": [[3.47, 0, 0], [0, 3.4, 0.39], [0, 0.64, 3.93]]}, {"site": "O1", "mean": -2.45, "tensor": [[-1.78, 0, 0], [0, -3.0, 0], [0, 0, -2.57]]}, {"site": "O2", "mean": -2.51, "tensor": [[-2.8, 0, -0.78], [0, -1.93, 0], [-0.57, 0, -2.8]]}]}, "ground_state": {"method": "r²SCAN+U", "program": "dft", "energy_above_hull_meV_per_atom": 60, "magnetic_order": "antiferromagnetic"}, "notes_on_the_results": {"notes": ["Where the gap without exact exchange is narrow or closed, as it is here, HSE06's electronic permittivity can be far off.", "The structure's stability wasn't tested in HSE06. In r²SCAN+U a vibration at Γ is imaginary, at 568i cm⁻¹.", "The remaining notes are on the crystal's structure and ground state.", "The crystal's relaxation began in space group R-3c with 10 atoms in the primitive cell, and didn't keep that symmetry.", "The crystal lies 60 meV per atom above another structure of this formula, a measured one (COD 1531189) in space group Pnma."]}, "run_times": {"this_property": ["HSE06 single point (20 atoms, 36 k-points, spin-polarised): 22 min on 16 vCPUs (Intel Xeon).", "HSE06 DFPT permittivity and Born charges with their ground state (20 atoms, 36 k-points, further k-points of its own for the field's response, spin-polarised): 11 min on 32 vCPUs (Intel Xeon).", "Together these used 12 vCPU-hours."]}}